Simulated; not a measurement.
{"material": "amorphous In₇Se₆₉Te₂₄", "nominal_atomic_percent": {"In": 7.0, "Se": 69.0, "Te": 24.0}, "how_its_cells_were_made": "A learned potential (a NEP) cooled 6 melts of about 100 atoms (starting temperature 1200 K) at 0.7 K/ps, under 0.3 GPa, and another, PET-MAD, annealed them. VASP, in r²SCAN+rVV10 without spin, then relaxed each glass's atoms and volume at 0 K. The melts were cooled under a load, which was chosen to bring six trial glasses near their measured densities. So fast a quench leaves more disorder than a real glass has, and the composition may really crystallise or unmix.", "cell": "Number 5 of 5. One cell's values scatter about the glass's.", "atoms_in_the_cell": {"In": 6, "Se": 68, "Te": 24}, "structure": {"method": "A learned potential's quench, last relaxed in r²SCAN+rVV10 by our DFT code.", "cubic_cell_side_angstrom": 14.686, "positions_angstrom": {"In": [[11.21, 5.62, 10.77], [7.81, 0.95, 6.65], [6.5, 13.82, 9.91], [9.69, 2.01, 10.3], [8.5, 5.48, 8.08], [11.32, 8.52, 7.9]], "Se": [[7.81, 12.91, 7.67], [7.33, 7.13, 0.96], [8.17, 2.64, 12.34], [10.49, 11.2, 0.85], [10.52, 3.92, 8.71], [9.61, 7.49, 9.5], [11.09, 9.12, 12.55], [2.28, 4.38, 2.17], [11.26, 7.26, 5.62], [12.81, 5.37, 2.78], [0.11, 4.16, 13.76], [10.57, 11.71, 10.01], [2.27, 3.49, 13.17], [5.66, 3.88, 0.24], [13.33, 2.18, 4.43], [14.26, 7.95, 0.11], [8.9, 7.16, 5.55], [2.29, 0.17, 11.5], [1.76, 11.86, 14.22], [0.43, 5.24, 5.42], [1.88, 11.74, 10.66], [2.89, 7.89, 6.77], [4.42, 6.63, 12.46], [14.02, 9.27, 10.82], [1.61, 11.16, 5.41], [5.66, 2.38, 2.02], [2.49, 5.47, 4.26], [4.91, 10.38, 11.64], [12.48, 0.1, 13.41], [2.63, 5.67, 9.19], [1.66, 9.4, 11.12], [5.97, 12.06, 6.45], [7.3, 1.59, 9.08], [11.18, 11.12, 7.83], [8.46, 10.69, 10.4], [10.25, 14.13, 12.96], [4.41, 0.96, 10.73], [5.93, 12.49, 2.83], [13.62, 13.21, 12.11], [0.4, 13.63, 2.97], [11.24, 0.07, 9.57], [3.35, 8.7, 0.93], [8.98, 10.13, 12.66], [5.73, 0.74, 5.09], [5.26, 11.27, 9.53], [10.11, 0.69, 5.41], [6.39, 5.14, 9.66], [5.69, 6.86, 4.62], [5.32, 5.97, 1.34], [13.76, 5.57, 9.92], [1.68, 7.0, 0.29], [4.56, 13.96, 6.51], [2.95, 11.66, 8.65], [6.61, 10.26, 2.22], [11.73, 11.96, 4.47], [7.96, 3.9, 5.93], [7.27, 13.24, 12.34], [10.97, 0.67, 1.72], [13.8, 3.08, 11.73], [8.84, 5.96, 2.33], [0.29, 2.97, 5.92], [11.51, 3.22, 12.26], [1.73, 8.9, 4.94], [5.15, 8.33, 6.4], [8.32, 9.44, 5.74], [14.34, 11.22, 6.85], [11.03, 6.85, 13.11], [1.85, 3.42, 8.93]], "Te": [[9.39, 13.46, 0.69], [3.9, 2.11, 8.41], [5.5, 4.49, 5.49], [9.29, 4.06, 0.66], [14.0, 11.23, 13.65], [2.37, 1.02, 13.94], [9.39, 12.98, 4.33], [13.0, 12.28, 2.17], [4.69, 13.35, 0.8], [8.96, 10.15, 3.23], [13.85, 13.65, 6.49], [5.61, 7.94, 10.69], [0.41, 0.06, 8.74], [12.13, 4.19, 0.66], [13.0, 7.91, 2.34], [2.0, 6.27, 11.58], [3.05, 1.95, 2.44], [14.0, 7.82, 8.68], [7.86, 5.1, 11.76], [14.5, 1.34, 2.31], [9.46, 2.15, 3.1], [6.39, 0.3, 14.02], [13.0, 1.82, 8.87], [2.03, 10.63, 1.74]]}}, "density": {"method": "The volume that VASP's r²SCAN+rVV10 gave after the learned potential's quench.", "known_error": "It was about 4% under the measured density in 32 chalcogenide glasses and films.", "g_per_cm3": 4.78}, "thermal_conductivity": {"method": "Calculated by the harmonic theory of Allen and Feldman, in r²SCAN+rVV10 without spin, by our plane-wave PAW DFT code. That relaxed the cell's atoms again at its volume, to 0.003 eV/Å, and found its force constants by perturbation theory, at 300 eV and Γ. They were interpolated to 4×4×4 wavevectors, with the long-ranged forces of the Born charges. A mode's diffusivity sums its couplings to the others by the heat flux, and we gave that sum's delta function a Gaussian's standard deviation of 0.32 meV, which is four spacings of the lower half of the modes. The modes have Bose–Einstein statistics, and the structure is frozen at every temperature. Anharmonicity, the long free paths of sound waves, any electrons' heat and a film's interfaces are left out.", "known_error": "It usually reads low, and it failed its check on changes. For about 35 chalcogenide glasses and films at room temperature, it gave a median of about 0.75 of the measured value, and 0.6 to 1.15 for eight in ten. Most bulk selenides read about 0.7, as did Ge₂Sb₂Te₅, the best-measured film, while one laboratory's films and two Te-rich glasses mostly read high. It followed the changes among bulk Ge–Ga–Se glasses, but among like tellurides it did worse than assuming none. Other temperatures are unchecked, and many such glasses soften or crystallise below 600 K.", "at_300_k_w_per_m_k": 0.132, "along_x_y_and_z_at_300_k_w_per_m_k": [0.134, 0.153, 0.11], "by_temperature_w_per_m_k": {"100 K": 0.124, "150 K": 0.129, "200 K": 0.131, "250 K": 0.132, "300 K": 0.132, "400 K": 0.133, "500 K": 0.133, "600 K": 0.133}}, "dielectric_response": {"method": "Perturbation theory in r²SCAN+rVV10 by our DFT code, on one shifted k-point, with the ions' part from the harmonic modes at Γ. One soft mode can dominate that part in a cell.", "known_error": "These weren't checked against measurements, and defect levels in a quenched cell's gap can inflate them. In 99 chalcogenide cells the electronic constant was a median 6% above that of a method in VASP, and the static one 9%. In this cell, the program warned that the k-points may be too few for this response.", "electronic_dielectric_constant": 9.4, "static_dielectric_constant": 16.2, "mean_born_charges_e": {"In": 3.28, "Se": -0.53, "Te": 0.68}}, "notes_on_the_results": {"remarks": ["One melt gave no relaxation. The relaxation stalled."]}, "run_times": ["r²SCAN+rVV10 relaxation, perturbation theory with a field and Allen–Feldman sums in our DFT code (98 atoms): 1,254 s on 16 vCPUs (AMD EPYC)."]}